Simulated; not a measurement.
{"formula": "Sc4Co2RuSn", "space_group": "R-3m", "property": "Mössbauer parameters", "of": {"nucleus": "99Ru"}, "method": {"name": "r²SCAN", "program": "dft", "known_error": "In our tests its isomer shifts missed 11 measured ones by 0.06 mm/s on average, of a range of 1.9."}, "notes": ["The parameters are for atoms at rest. Velocities are for the γ ray of 89.4 keV. The coupling is eQVzz, for the excited level's tabulated quadrupole moment Q of +231 mb (Stone, IAEA, INDC(NDS)-0833, 2021).", "The hyperfine field rests on the calculated magnetic order, leaves out its orbital and dipolar parts, which can be as large, and isn't given as a value. In our tests on two oxides, with parallel spins, it was 0.9 and 2.9 times the measured one.", "The isomer shift is against Ru metal, from the density at the nucleus by a straight line that is fitted to the measured shifts of 11 sites. Four of those are complex ions, which we calculated in salts of our own choice. We haven't compared this nucleus's calculated couplings with measured ones.", "Spin–orbit coupling is left out, which can move the gradients at and beside Sn. In our tests it moved some heavy elements' by next to nothing, and Bi's in Bi₂Se₃ by over half.", "The gradients are those of the magnetic state, whose order, uneven filling of the orbitals or slight distortion can give a site a gradient or an asymmetry that the structure's symmetry forbids.", "The remaining notes are on the crystal's structure and ground state.", "r²SCAN puts the magnetic metals Cr, Fe and Co too low in energy beside many of their compounds, so one that has been made can seem unstable, most of all where that element is among its competing phases.", "r²SCAN can give a metal moments that are too large, or that the real one lacks, and can choose the wrong order."], "structure": {"cell": {"a": 4.645, "c": 22.868}, "sites": [["Sc", "6c", 0, 0, 0.1153], ["Sc", "6c", 0, 0, 0.3681], ["Co", "6c", 0, 0, 0.2482], ["Ru", "3a", 0, 0, 0], ["Sn", "3b", 0, 0, 0.5]], "relaxed_in": "r²SCAN", "starting_structure": "a calculated one from the Alexandria database"}, "values": {"sites": {"Ru": {"isomer_shift_mm_per_s": 0.12, "quadrupole_coupling_mm_per_s": 0.42, "Vzz_1e21_V_per_m2": 5.44, "asymmetry": 0, "Vzz_axis": "along c (towards a neighbouring Sc)", "contact_hyperfine_field_T": null}}}, "ground_state": {"method": "r²SCAN", "program": "dft", "energy_above_hull_meV_per_atom": 31, "magnetic_order": "antiferromagnetic"}, "notes_on_the_results": {"notes": ["At Ru the calculation gives a contact hyperfine field of size 26.2 T.", "By Löwdin's projections, Ru's d orbitals hold 7.60 electrons, and dxy + dx²−y² − (dxz + dyz)/2 − dz² is +0.07, with z along the axis of Vzz. These counts move charge from anions to cations, so they compare only between sites with like neighbours, and to about 0.03 electron. A positive imbalance makes Vzz more positive, but uneven p orbitals, which aren't counted, often outweigh it."]}, "run_times": {"this_property": ["r²SCAN single point with electric field gradients, 2 runs (16 atoms, spin-polarised): 35 s (784 k-points) and 40 s (392 k-points) on 16 vCPUs.", "r²SCAN single point (16 atoms, 392 k-points, spin-polarised): 33 s on 16 vCPUs (AMD EPYC).", "Together these used 29 vCPU-minutes."]}}